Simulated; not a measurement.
{"formula": "GdSI", "space_group": "Pmmn", "property": "electric field gradients and quadrupole couplings", "method": {"name": "r²SCAN+rVV10", "program": "dft", "known_error": "In our tests on 74 crystals, none a known magnet or with a U, 83 quadrupole couplings lay typically 10% from the measured ones, but small ones can be far off, and in four salts with nearly degenerate d orbitals Fe's Mössbauer splittings were mostly 1.6 to 3 times too large."}, "notes": ["The gradients are for atoms at rest. Vzz is the tensor's principal value of largest size. A coupling is the size of eQVzz/h, for the isotope's tabulated quadrupole moment Q (Stone, IAEA, INDC(NDS)-0833, 2021).", "Spin–orbit coupling is left out, which can move the gradients at and beside Gd and I. In our tests it moved some heavy elements' by next to nothing, and Bi's in Bi₂Se₃ by over half.", "The gradient at Gd is less sure than the known error says: in our tests on three metals, Gd's was 0.4 to 1.6 times the measured one.", "The gradients are those of the magnetic state, whose order, uneven filling of the orbitals or slight distortion can give a site a gradient or an asymmetry that the structure's symmetry forbids. Where it makes a site's atoms differ, the largest is given. An NQR line leaves out the hyperfine field of that order, which would split it.", "The remaining notes are on the crystal's structure and ground state.", "The gap in r²SCAN+rVV10 is typically 20 to 30% too narrow, by our tests.", "With spin–orbit coupling a gap in r²SCAN+rVV10 is usually too narrow, so it needn't be nearer the real one than the gap without.", "r²SCAN+rVV10 can choose the wrong magnetic order, or give one to a crystal that really has none."], "caution": "Some of these results are doubtful; see the notes after them.", "values": {"sites": {"Gd": {"Vzz_1e21_V_per_m2": 3.13, "asymmetry": 0.11, "isotope": "155Gd", "quadrupole_coupling_size_MHz": 96.1, "highest_NQR_line_MHz": 48.2}, "S": {"Vzz_1e21_V_per_m2": -0.36, "asymmetry": 0.92, "isotope": "33S", "quadrupole_coupling_size_MHz": 0.607, "highest_NQR_line_MHz": 0.343}, "I": {"Vzz_1e21_V_per_m2": -10.0, "asymmetry": 0.22, "Vzz_axis": "along b", "isotope": "127I", "quadrupole_coupling_size_MHz": 167, "highest_NQR_line_MHz": 49.6}}}, "structure": {"origin_choice": 2, "cell": {"a": 4.232, "b": 5.376, "c": 9.202}, "sites": [["Gd", "2a", 0.25, 0.25, 0.1248], ["S", "2b", 0.25, 0.75, 0.0688], ["I", "2b", 0.25, 0.75, 0.6346]], "relaxed_in": "r²SCAN+rVV10", "starting_structure": "a calculated one from the Materials Project"}, "ground_state": {"method": "r²SCAN+rVV10", "program": "dft", "energy_above_hull_meV_per_atom": 14, "magnetic_order": "antiferromagnetic"}, "notes_on_the_results": {"notes": ["By Löwdin's projections, I's p orbital along the axis of Vzz holds 1.84 electrons, and the two across it 1.74 each on average. These counts move charge from anions to cations, so they compare only between sites with like neighbours, and to about 0.03 electron. In our tests an imbalance of under 0.2 electron followed the gradient poorly.", "Where the asymmetry is near 1, Vzz's sign and axis say little.", "The remaining notes are on the crystal's structure and ground state.", "The crystal lies 14 meV per atom above another structure of this formula, one built by analogy with a form of SmSI, in space group R-3m."]}, "run_times": {"this_property": ["r²SCAN+rVV10 single point with electric field gradients (12 atoms, 108 k-points, spin-polarised): 66 s on 16 vCPUs (AMD EPYC).", "r²SCAN+rVV10 single point (12 atoms, 108 k-points, spin-polarised): 47 s on 16 vCPUs (AMD EPYC).", "Together these used 30 vCPU-minutes."]}}